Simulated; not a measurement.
{"formula": "La3Bi7", "space_group": "Cmmm", "property": "electric field gradients and quadrupole couplings", "method": {"name": "r²SCAN+rVV10", "program": "dft", "known_error": "In our tests on 74 crystals, 83 quadrupole couplings of various elements lay typically 10% from the measured ones, and within 25% four times in five, though small ones can be far off."}, "notes": ["The gradients are for atoms at rest. Vzz is the tensor's principal value of largest size. A coupling is the size of eQVzz/h, for the isotope's tabulated quadrupole moment Q (Stone, IAEA, INDC(NDS)-0833, 2021, and for Bi arXiv:2503.19488). A site's number counts its element's sites in the structure's order. The gradients are calculated with harder PAW data than usual, which can change the gradients at elements other than Bi by about a tenth.", "Spin–orbit coupling is left out, which can move the gradients at and beside Bi. In our tests it moved some heavy elements' by next to nothing, and Bi's in Bi₂Se₃ by over half."], "caution": "Some of these results are doubtful; see the notes after them.", "values": {"sites": {"La1": {"Vzz_1e21_V_per_m2": 1.65, "asymmetry": 0.48, "isotope": "139La", "quadrupole_coupling_size_MHz": 8.2, "highest_NQR_line_MHz": 1.71}, "La2": {"Vzz_1e21_V_per_m2": 3.29, "asymmetry": 0.61, "isotope": "139La", "quadrupole_coupling_size_MHz": 16.4, "highest_NQR_line_MHz": 3.37}, "Bi1": {"Vzz_1e21_V_per_m2": 87.4, "asymmetry": 0.19, "Vzz_axis": "along b", "isotope": "209Bi", "quadrupole_coupling_size_MHz": 892, "highest_NQR_line_MHz": 148}, "Bi2": {"Vzz_1e21_V_per_m2": 57.3, "asymmetry": 0.51, "Vzz_axis": "along c", "isotope": "209Bi", "quadrupole_coupling_size_MHz": 585, "highest_NQR_line_MHz": 95.4}, "Bi3": {"Vzz_1e21_V_per_m2": 62.1, "asymmetry": 0.36, "Vzz_axis": "along a", "isotope": "209Bi", "quadrupole_coupling_size_MHz": 634, "highest_NQR_line_MHz": 105}, "Bi4": {"Vzz_1e21_V_per_m2": 70.5, "asymmetry": 0.56, "Vzz_axis": "along b", "isotope": "209Bi", "quadrupole_coupling_size_MHz": 719, "highest_NQR_line_MHz": 117}}}, "structure": {"cell": {"a": 4.841, "b": 27.098, "c": 4.791}, "sites": [["La", "2a", 0, 0, 0], ["La", "4i", 0, 0.1841, 0], ["Bi", "2c", 0.5, 0, 0.5], ["Bi", "4i", 0, 0.4059, 0], ["Bi", "4j", 0, 0.0955, 0.5], ["Bi", "4j", 0, 0.2947, 0.5]], "relaxed_in": "r²SCAN+rVV10", "starting_structure": "a calculated one from the Open Quantum Materials Database"}, "ground_state": {"method": "r²SCAN+rVV10", "program": "dft", "energy_above_hull_meV_per_atom": 54, "magnetic_order": "none"}, "notes_on_the_results": {"notes": ["By Löwdin's projections, Bi1's p orbital along the axis of Vzz holds 0.87 electrons, and the two across it 1.16 each on average; Bi3's p orbital along the axis of Vzz holds 0.95 electrons, and the two across it 1.16 each on average; Bi4's p orbital along the axis of Vzz holds 0.97 electrons, and the two across it 1.24 each on average. These counts move charge from anions to cations, so they compare only between sites with like neighbours, and to about 0.03 electron. In our tests such counts followed large changes of a gradient, but not always those of about 10%.", "At La1 and La2, a coarser mesh of k-points may change the gradient by up to a quarter, or by 0.04 × 10²¹ V/m² where it is small."]}, "run_times": {"this_property": ["r²SCAN+rVV10 single point with electric field gradients, 2 runs (10 atoms, 800 eV cutoff): 90 s (630 k-points) and 2.5 min (1,260 k-points) on 16 vCPUs (AMD EPYC).", "r²SCAN+rVV10 single point (10 atoms, 280 k-points): 22 s on 16 vCPUs (AMD EPYC).", "Together these used 70 vCPU-minutes."]}}